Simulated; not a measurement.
{"material": "amorphous Si₈₀C₂₀ at 2.241 g/cm³", "family": "covalent amorphous films", "design": {"base": "Si", "second": "C", "second_percent": 20, "third": null, "third_percent": 0, "fourth": null, "fourth_percent": 0, "packing": 93}, "nominal_atomic_percent": {"C": 20.0, "Si": 80.0}, "method": "One cell of this glass, which learned potentials quenched from the melt and DFT then relaxed. One cell's values scatter about the glass's. Springs hindered gas molecules from forming while it was hot, and where there is Si they also hinder any O from bonding to C or H. The density is an input. So fast a quench leaves far more dangling bonds than a real film has, and the composition may really crystallise or unmix. VASP then calculated the cells in r²SCAN+rVV10 at one k-point, without spin. A cell counts as relaxed if no force is over 0.15 eV/Å. A learned potential proposes how the ions follow a strain or a field, and directions in which it slides are pinned. That can leave one cell's modulus a fifth too high. The moduli are Voigt's averages, an upper bound. Neighbours are counted within 0.4 Å of the sum of their covalent radii but not across four-membered rings, and their means are over the atoms other than hydrogen. The mean bond length averages each kind of bond's median, and leaves out bonds to hydrogen. The formation energy is from the elements' crystals and molecules, whose runs had their own cutoff and k-meshes, with no correction. The electrons' responses are plain r²SCAN's. The spectrum is of independent electrons on a finer mesh, with the empty bands raised by HSE06's shift. The index is at 633 nm, from ε∞ in a finite field, with that spectrum's dispersion. A defect's absorption can pull a cell's index below √ε∞.", "check_against_measurements": {"summary": "Against measurements on deposited films, at their measured densities, this method's mean error, and its root-mean-square error in a change, were: Young's modulus 15% high and 31% (9 cases, and 4 with no value); index 31% high and 76% (10 cases, and 7 with no value); dielectric constant κ 4% low and 23% (13 cases, and 1 with no value). Over amorphous materials of all sorts, they were 1% high and 2% for 50 bond lengths, and 1% high and 13% for 53 coordination numbers. The index did no better than predicting no change. No formation energy or thermal conductivity was compared.", "properties": {"Young's modulus": {"bar": "missed, with an error in a change of 31%, against a bar of 22% and 143% for predicting no change", "least_change_taken_as_resolved": "37%"}, "dielectric constant κ": {"bar": "missed, with an error in a change of 23%, against a bar of 15% and 40% for predicting no change", "least_change_taken_as_resolved": "27%"}, "mean bond length": {"bar": "missed, with an error in a change of 2.7% among films, against a bar of 2% and 22% for predicting no change", "least_change_taken_as_resolved": "4%"}, "mean coordination number": {"bar": "missed, with an error in a change of 13% (15% among films), against a bar of 10% and 69% for predicting no change", "least_change_taken_as_resolved": "17%"}}, "failed": {"refractive index": "an error in a change of 76%, against a bar of 3.5% and 18% for predicting no change"}}, "atoms_in_the_cell": {"C": 20, "Si": 80}, "density_g_per_cm3": 2.241, "youngs_modulus_gpa": 118.274, "mean_coordination": 3.84, "mean_bond_length_angstrom": 2.223, "formation_energy_ev_per_atom": 0.297, "pressure_gpa": -7.129, "bulk_modulus_gpa": 56.335, "shear_modulus_gpa": 51.42, "failures": [], "structure_from_the_learned_potential": {"cubic_cell_side_angstrom": 12.26, "positions_angstrom": {"C": [[9.397, 7.948, 3.684], [6.18, 1.754, 3.533], [6.804, 6.24, 4.229], [5.544, 3.666, 8.233], [5.601, 6.418, 10.183], [6.912, 8.966, 2.384], [3.325, 5.463, 9.185], [9.614, 8.626, 0.728], [7.631, 3.508, 5.855], [8.27, 6.118, 1.556], [9.737, 4.839, 3.976], [10.186, 5.807, 11.347], [4.663, 4.082, 5.169], [7.183, 8.559, 11.648], [3.597, 6.918, 4.567], [5.456, 6.655, 7.057], [7.563, 8.878, 5.625], [11.47, 6.388, 1.829], [8.604, 6.485, 6.504], [7.294, 8.573, 8.663]], "Si": [[3.195, 4.395, 10.786], [4.387, 0.878, 0.395], [9.874, 9.483, 2.443], [7.471, 8.044, 3.938], [11.922, 10.788, 2.963], [11.639, 4.551, 10.933], [5.108, 0.839, 7.132], [0.168, 11.899, 8.939], [10.344, 0.602, 9.565], [0.374, 10.74, 6.669], [8.811, 9.606, 11.503], [2.988, 6.021, 2.978], [0.835, 3.455, 3.617], [7.364, 3.592, 7.739], [6.908, 3.574, 0.023], [4.768, 6.549, 1.46], [1.384, 5.383, 11.917], [4.783, 10.486, 6.976], [7.926, 11.47, 7.937], [0.667, 7.127, 2.859], [10.375, 0.327, 11.878], [0.1, 4.665, 1.562], [4.088, 8.004, 7.471], [5.166, 5.994, 5.23], [0.68, 0.974, 3.56], [6.413, 1.423, 11.403], [8.956, 4.861, 0.238], [12.135, 8.533, 10.776], [2.063, 9.84, 0.236], [3.438, 8.811, 3.958], [9.176, 2.35, 6.188], [4.344, 1.641, 2.886], [7.31, 0.091, 3.957], [2.027, 7.714, 11.344], [1.55, 1.606, 8.8], [1.472, 9.303, 2.511], [2.433, 6.829, 6.114], [9.48, 3.132, 2.976], [7.104, 3.117, 2.421], [7.801, 10.721, 2.27], [4.016, 3.548, 6.868], [3.257, 2.002, 10.549], [2.904, 1.488, 6.748], [10.887, 7.283, 0.179], [9.113, 5.276, 7.878], [8.556, 1.44, 8.252], [9.366, 8.103, 5.603], [8.185, 5.223, 5.125], [6.038, 2.697, 5.208], [6.226, 10.166, 8.921], [2.804, 10.574, 5.564], [3.773, 7.211, 9.767], [2.279, 4.973, 7.738], [5.035, 8.945, 2.086], [3.34, 3.766, 3.733], [2.794, 0.488, 4.492], [5.27, 2.011, 9.241], [5.198, 5.298, 11.698], [7.849, 7.934, 1.023], [10.584, 3.152, 0.752], [11.449, 8.582, 6.623], [10.787, 8.149, 8.872], [9.79, 6.32, 2.786], [6.686, 5.506, 2.51], [0.132, 10.873, 11.206], [10.831, 3.856, 7.02], [8.922, 9.586, 9.044], [6.956, 10.666, 5.867], [9.516, 1.031, 4.332], [7.132, 7.631, 7.021], [11.442, 4.766, 4.952], [7.918, 11.752, 0.002], [5.151, 5.454, 8.621], [0.252, 6.945, 5.216], [4.304, 10.65, 0.46], [0.294, 3.726, 8.643], [9.343, 6.479, 9.829], [11.498, 11.997, 4.917], [7.153, 7.451, 10.164], [6.161, 10.111, 11.332]]}}, "structure_relaxed_by_dft": {"cubic_cell_side_angstrom": 12.26, "positions_angstrom": {"C": [[9.413, 7.964, 3.677], [6.182, 1.757, 3.526], [6.813, 6.244, 4.231], [5.506, 3.67, 8.225], [5.61, 6.406, 10.202], [6.914, 8.966, 2.377], [3.315, 5.457, 9.226], [9.632, 8.642, 0.712], [7.633, 3.516, 5.849], [8.268, 6.132, 1.555], [9.752, 4.844, 3.967], [10.195, 5.817, 11.341], [4.666, 4.094, 5.16], [7.189, 8.547, 11.647], [3.602, 6.93, 4.574], [5.455, 6.64, 7.062], [7.561, 8.869, 5.624], [11.501, 6.46, 1.841], [8.618, 6.484, 6.508], [7.298, 8.547, 8.658]], "Si": [[3.221, 4.373, 10.812], [4.362, 0.861, 0.378], [9.889, 9.49, 2.437], [7.477, 8.05, 3.93], [11.927, 10.802, 2.997], [11.652, 4.555, 10.95], [5.17, 0.883, 7.082], [0.153, 11.88, 8.932], [10.268, 0.487, 9.475], [0.365, 10.759, 6.669], [8.818, 9.606, 11.481], [2.967, 6.038, 2.982], [0.842, 3.491, 3.629], [7.34, 3.614, 7.733], [6.932, 3.585, 0.019], [4.758, 6.544, 1.472], [1.422, 5.358, 11.97], [4.841, 10.635, 6.972], [7.931, 11.469, 7.981], [0.672, 7.209, 2.877], [10.273, 12.191, 11.752], [0.103, 4.726, 1.6], [4.102, 8.008, 7.519], [5.175, 6.005, 5.233], [0.659, 1.002, 3.575], [6.423, 1.432, 11.418], [8.966, 4.892, 0.238], [12.146, 8.468, 10.718], [2.016, 9.821, 0.254], [3.479, 8.824, 3.965], [9.173, 2.339, 6.203], [4.334, 1.65, 2.888], [7.314, 0.09, 3.957], [2.016, 7.686, 11.369], [1.546, 1.589, 8.777], [1.504, 9.352, 2.55], [2.423, 6.841, 6.131], [9.472, 3.11, 2.982], [7.11, 3.134, 2.419], [7.798, 10.72, 2.272], [3.977, 3.585, 6.848], [3.276, 1.995, 10.514], [2.935, 1.499, 6.739], [10.902, 7.298, 0.181], [9.118, 5.267, 7.879], [8.511, 1.466, 8.27], [9.367, 8.099, 5.599], [8.192, 5.232, 5.122], [6.048, 2.696, 5.209], [6.211, 10.137, 8.918], [2.84, 10.571, 5.583], [3.787, 7.21, 9.805], [2.27, 5.009, 7.757], [5.038, 8.934, 2.066], [3.346, 3.788, 3.726], [2.791, 0.492, 4.491], [5.293, 1.993, 9.221], [5.213, 5.292, 11.717], [7.864, 7.932, 1.012], [10.6, 3.312, 0.837], [11.445, 8.599, 6.589], [10.797, 8.138, 8.828], [9.8, 6.337, 2.781], [6.688, 5.511, 2.523], [0.084, 10.783, 11.159], [10.833, 3.844, 7.01], [8.934, 9.552, 9.042], [7.005, 10.667, 5.877], [9.505, 1.049, 4.336], [7.128, 7.618, 7.02], [11.45, 4.779, 4.968], [7.762, 11.674, 0.006], [5.137, 5.452, 8.633], [0.256, 6.96, 5.208], [4.256, 10.619, 0.442], [0.305, 3.706, 8.624], [9.358, 6.484, 9.815], [11.49, 12.034, 4.938], [7.162, 7.434, 10.167], [6.1, 10.078, 11.328]]}}, "run_times": ["melt and quenches on learned NEPs in LAMMPS, and an anneal on PET-MAD-S 1.6, 6 runs (100 atoms): 3,184 to 3,440 s each on 4 vCPUs (AMD EPYC).", "r²SCAN+rVV10 relaxation in VASP, 6 runs (100 atoms): 458 to 1,112 s each on 16 vCPUs (AMD EPYC).", "r²SCAN response to a field in VASP, with no result, 3 runs: 56 to 92 s each on 16 vCPUs (AMD EPYC).", "r²SCAN+rVV10 elastic constants in VASP, 6 runs (100 atoms): 576 to 1,524 s each on 16 vCPUs (AMD EPYC, Intel Xeon).", "HSE06 levels in VASP, 4 runs (100 atoms): 108 to 175 s each on 16 vCPUs (AMD EPYC, Intel Xeon).", "r²SCAN optical spectrum in VASP, 4 runs (100 atoms): 333 to 805 s each on 16 vCPUs (AMD EPYC, Intel Xeon).", "r²SCAN response to a field in VASP (100 atoms): 1,235 s on 16 vCPUs (AMD EPYC).", "r²SCAN+rVV10 force constants in VASP (100 atoms): 326 s on 16 vCPUs (AMD EPYC)."]}